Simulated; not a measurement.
{"formula": "Ti5VGa6", "space_group": "Immm", "property": "orbital make-up of the electronic states", "method": {"name": "r²SCAN, with Löwdin's projections of the states", "program": "our DFT code", "known_error": "In our tests on 61 crystals, our DFT code and VASP agreed within 0.05 eV on a centre and 1 point on a share nine times in ten, but another choice of orbitals often changes a share by 10 to 60% of itself, and typically moves a centre by 0.1 eV, or by 0.3 for an early metal's d and 0.7 for a metal's p."}, "notes": ["Our DFT code projects the states on free atoms' orbitals, made orthogonal by Löwdin's method, and our own script averages over energy, so counts and shares are approximate.", "A shell's centre is the mean energy of the middle 80% of its filled states, over all its element's atoms, and its marks are the means around their 10% and 90% points. Its count includes its share of the bonds, so a formally empty shell has one too.", "Energies are from the Fermi level, and states are counted down to −17 eV. A shell may have gaps between its marks, so its centre is a mean and needn't be a level. Weight in a distant band can pull a mark far out, and the centre too.", "Densities of states are of both spins, and are converged to about 5%, except beside narrow peaks and in dips. Those at the Fermi level are averaged over about 0.1 eV, so beside a steep edge they take in its tail.", "The rest of the states lies in shells that aren't named, such as most elements' outer s, or in no orbital, as between the atoms. Most metals' empty p shells aren't projected on, so their neighbours' counts and shares take in part of that weight.", "The remaining notes are on the crystal's structure and ground state.", "r²SCAN can give a metal moments that are too large, or that the real one lacks, and can choose the wrong order."], "structure": {"cell": {"a": 3.93, "b": 7.917, "c": 11.738}, "sites": [["Ti", "2a", 0, 0, 0], ["Ti", "4i", 0, 0, 0.3372], ["Ti", "4j", 0.5, 0, 0.1668], ["V", "2d", 0.5, 0, 0.5], ["Ga", "4h", 0, 0.2484, 0.5], ["Ga", "8l", 0, 0.2506, 0.1657]], "relaxed_in": "r²SCAN", "starting_structure": "a calculated one from the Alexandria database"}, "values": {"filled_shells": {"Ti 3d": {"electrons_per_atom": 3.0, "centre_eV": -1.59, "lower_mark_eV": -4.6, "upper_mark_eV": -0.3}, "V 3d": {"electrons_per_atom": 3.9, "centre_eV": -1.6, "lower_mark_eV": -3.9, "upper_mark_eV": -0.4}, "Ga 4s": {"electrons_per_atom": 1.1, "centre_eV": -7.09, "lower_mark_eV": -9.8, "upper_mark_eV": -3.5}, "Ga 4p": {"electrons_per_atom": 2.4, "centre_eV": -3.38, "lower_mark_eV": -7.8, "upper_mark_eV": -1.1}}, "states_at_the_fermi_level_per_eV_per_atom": 0.47, "mean_states_per_eV_per_atom_in_ranges_from_the_fermi_level": {"−1.5 to 0 eV": 0.69, "−0.3 to 0 eV": 0.59, "0 to 0.3 eV": 0.49, "0 to 1.5 eV": 0.69}, "shares_at_the_fermi_level_percent": {"Ti 3d": 68, "V 3d": 14, "Ga 4p": 12, "Ga 4s": 1, "the rest": 5}, "states_at_the_fermi_level_per_eV_per_atom_of_its_element": {"Ti 3d": 0.76, "V 3d": 0.78, "Ga 4s": 0.011, "Ga 4p": 0.11}}, "ground_state": {"method": "r²SCAN", "program": "our DFT code", "energy_above_hull_meV_per_atom": 7, "magnetic_order": "antiferromagnetic"}, "notes_on_the_results": {"notes": ["Within 1.5 eV of the Fermi level the density of states, per eV and atom and averaged over about 0.1 eV, is highest (1.04) at the upper end of that range. Within 1.5 eV of the Fermi level it is lowest (0.46) at +0.10 eV."]}, "run_times": {"this_property": ["Our DFT code, r²SCAN single point with density of states (24 atoms, 135 k-points, 918-point k-mesh for the density of states, spin-polarised): 2.1 min on 16 vCPUs (AMD EPYC)."]}}